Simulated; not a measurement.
{"formula": "GaAlF4", "space_group": "C2/m", "property": "spin–orbit splittings at the band edges", "method": {"name": "r²SCAN with spin–orbit coupling", "program": "dft", "known_error": "In our tests on 11 semiconductors with no atom heavier than tellurium, r²SCAN's split-off energies were typically 5% under the measured ones (in Carrier and Wei, arXiv:cond-mat/0403409), while its gaps are usually too narrow, and its spin splittings have had only one test against measurement (Sakano et al., arXiv:1205.3005)."}, "notes": ["The bands, and so the gap, were made self-consistent with spin–orbit coupling, with no atom moved.", "The crystal has an inversion, which with time reversal keeps every level twofold, so no band's spins are split.", "Coordinates of k are in the reciprocal axes of the conventional cell.", "The remaining notes are on the crystal's structure and ground state.", "The gap of a halide in r²SCAN+rVV10 is typically 25 to 35% too narrow, by our tests."], "caution": "The crystal's structure or ground state is in some doubt; see the notes after the results.", "values": {"r²SCAN_gap_without_the_coupling_eV": 3.96, "r²SCAN_gap_with_the_coupling_eV": 3.95, "valence_top_at": "Γ", "conduction_bottom_at": "zone-boundary point k = (0, 1, 0)", "valence_spin_splitting_meV": 0, "valence_spin_splitting_coefficient_α_eV_Å": 0, "conduction_spin_splitting_meV": 0, "conduction_spin_splitting_coefficient_α_eV_Å": 0}, "structure": {"cell": {"a": 7.101, "b": 6.999, "c": 6.988, "beta": 115.87}, "sites": [["Ga", "4i", 0.2404, 0, 0.4446], ["Al", "4e", 0.25, 0.25, 0], ["F", "4g", 0, 0.2977, 0], ["F", "4i", 0.1719, 0, 0.9305], ["F", "8j", 0.1432, 0.3085, 0.725]], "relaxed_in": "r²SCAN+rVV10", "starting_structure": "a calculated one from the Alexandria database"}, "ground_state": {"method": "r²SCAN+rVV10", "program": "dft", "energy_above_hull_meV_per_atom": 136, "magnetic_order": "none"}, "notes_on_the_results": {"notes": ["Without the coupling, neither edge is a threefold level that lies clear of the other bands, so no split-off energy is given.", "The remaining notes are on the crystal's structure and ground state.", "Another structure of this formula, one built by analogy with a form of TlAlF₄, in space group C2/c, lies 11 meV per atom below the crystal."]}, "run_times": {"this_property": ["r²SCAN single point, 2 runs (12 atoms): 7 s (75 k-points) and 13 s (256 k-points) on 4 vCPUs (AMD EPYC).", "r²SCAN single point with band energies (12 atoms, 75 k-points, bands at 135 k-points): 8 s on 16 vCPUs (AMD EPYC).", "r²SCAN single point with band energies, 2 runs (12 atoms, 75 k-points): 8 s (bands at 26 k-points) and 8 s (bands at 15 k-points) on 4 vCPUs (AMD EPYC).", "r²SCAN+SOC single point with band energies (12 atoms, 75 k-points, with a search for the band edges over many further k-points): 7 s on 16 vCPUs (AMD EPYC).", "Together these used 6.4 vCPU-minutes."]}}